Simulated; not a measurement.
{"title": "Electromigration barriers: the Zr adatom on ZrSi2(001)", "crystal": {"formula": "ZrSi2", "structure": "C49", "space group": "Cmcm (63)", "r²SCAN conventional cell's edges in Å, and its angles": [3.688, 14.866, 3.666, 90.0, 90.0, 90.0]}, "face": "An ideal cut, bare and relaxed, with no search for a reconstruction or segregation. It has Si and Zr outermost.", "method": "Plane-wave PAW DFT, in a periodic slab of 90 atoms, 9.3 Å thick, with its lowest layers held, about 15 Å of vacuum and a dipole correction, at the perfect crystal's lattice at 0 K, with no spin–orbit coupling or zero-point energy. The learned potential PET-MAD proposed the starting structures, and gives none of the values. Structures and vibrations are r²SCAN's, without spin, with 0.25 eV of Gaussian smearing and k-points about 0.21 Å⁻¹ apart. Energies are single points on an interpolated mesh that is twice as fine, extrapolated from 0.15 eV of smearing to none, each with a search for lower electronic and magnetic states at 0.27 Å⁻¹. PBEsol and RPBE take those structures, scaled to their own volumes of the crystal. The smooth cutoff's middle is 360 eV in r²SCAN and 360 eV in the others. The vibrations of form 3, form 4 and the saddle of hop 2 were run separately, in 14 minutes on an H100, and aren't among its listed runs.", "lab_check": "This method missed its lab check. The main method differed from 11 measured barriers of a metal's own adatom, on faces of Al, Cu, Ir, Rh and W, by 22% on average (9 too high), and gave no value for 1 more. Our limit for passing is 20%. Vacancies, formation energies and compounds' faces are unchecked.", "our_tests": "In r²SCAN, on pure metals, larger slabs moved 47 defects' easiest barriers on average by 5% of their mean size (0.29 eV at most, and 8 by over 10%), their formation energies by 10% (0.22 eV, and 22), and 39 activation energies by 4% (0.28 eV, and 7). Denser k-points moved barriers and activation energies by under 1% on average, and δD's prefactor by up to twofold. Compounds' faces weren't tested so. A search can miss a lower form or route. ", "about": "As this defect travels it carries 1 Zr atom with it. A migration barrier is the highest saddle of the lowest route found on which the defect advances without end, over the lowest form that has the same atoms, which needn't lie on that route. How much it carries depends on its number too, so the activation energy adds its formation energy, with atoms taken from or given to the bulk. That is an effective energy at 300 °C, with the chemical potentials that the bulk's single defects set at the exact composition. δD is its number per area in equilibrium, with its vibrations' entropy, times its diffusion coefficient and an atom's volume, on a terrace with no steps or thermal expansion. Neither δD nor the activation energy is given where it forms for under 0.15 eV in this slab, since a face with so cheap a defect wouldn't stay as it was cut. Rates are from classical harmonic transition-state theory, with the forms in equilibrium with each other, and are poor for barriers under about 0.15 eV. All methods use r²SCAN's vibrations of all the free atoms, in which any mode under 1.0 THz counts as that, but for a saddle's unstable one. Diffusion is that of a walk on the listed hops. A hop with no prefactor of its own takes that of r²SCAN's limiting one, and a form with no vibrations of its own takes the entropy of r²SCAN's lowest. The walk's count of parallel paths can be threefold off. The temperatures stand for a working chip, an accelerated test and the hottest step in making its wiring, at zero pressure. The current's force isn't calculated here. Lengths are in Å, volumes in Å³, charges in e and moments in μB. Bader charges are rough, and are left out where the program found their basins unstable. In r²SCAN the Zr adatom on (001) rests at 0 K as Zr on Si's site and Si adatom, which is 0.07 eV lower, and its barrier counts from there.", "search": {"about": "The potential tried the extra atom's hops, alone and in exchange with a neighbour. The defect could have at most two further misplaced atoms or empty sites, within about 5 Å, and no deeper than 1.6 Å. It sought no saddle over 7 eV. r²SCAN screened the likely hops by single points, and refined the lowest routes by climbing-image elastic bands.", "on the potential": {"forms": 29, "elastic bands": 1036}, "in r²SCAN": {"single points": 51, "relaxations": 6, "elastic bands": 3}}, "supercell": [[9.2195, 7.4329, 0.0], [-9.2195, 7.4329, 0.0], [0.0, 0.0, 24.0]], "top layers of the clean face, in r²SCAN": {"Si": {"mean Bader charge": -0.67}, "Zr": {"mean Bader charge": 1.45}}, "forms, with energies over each method's lowest": [{"form": 1, "energy, eV": {"r²SCAN": 0.0, "PBEsol": 0.01, "RPBE": 0.0}, "in r²SCAN": {"parts": [{"part": "Zr on Si's site", "site's depth under the top": 0.0, "neighbours": {"Si": "1 at 2.74, 1 at 2.75, 2 at 2.89", "Zr": "2 at 2.98"}, "Bader charge": 1.1, "moment": 0.41}, {"part": "Si adatom", "height over the top": 0.95, "straight beneath": "Zr, 2.9 down", "neighbours": {"Si": "2 at 2.39, 1 at 2.42", "Zr": "1 at 2.92"}, "Bader charge": -0.1}], "the parts' distances from each other, from an antisite's lattice site": [5.67], "other atoms far off any site, with that distance": [["Zr", 1.27]], "structure": {"elements, in order": "Si30Zr15Si30Zr16", "positions": [[7.3756, 6.6646, 6.5], [-3.6878, 11.1458, 6.5], [-3.6878, 8.2012, 8.3332], [-1.8439, 11.1529, 8.3332], [7.3756, 6.6646, 10.1664], [-3.6878, 11.1458, 10.1664], [-7.3756, 6.6646, 6.5], [0.0, 11.1458, 6.5], [0.0, 8.2012, 8.3332], [1.8439, 11.1529, 8.3332], [-7.3756, 6.6646, 10.1664], [0.0, 11.1458, 10.1664], [3.6878, 6.6646, 6.5], [1.8439, 3.7129, 6.5], [-7.3756, 8.2012, 8.3332], [3.6878, 3.72, 8.3332], [3.6878, 6.6646, 10.1664], [1.8439, 3.7129, 10.1664], [-3.6878, 6.6646, 6.5], [3.6878, 11.1458, 6.5], [3.6878, 8.2012, 8.3332], [-3.6878, 3.72, 8.3332], [-3.6878, 6.6646, 10.1664], [3.6878, 11.1458, 10.1664], [0.0, 6.6646, 6.5], [-1.8439, 3.7129, 6.5], [7.3756, 8.2012, 8.3332], [0.0, 3.72, 8.3332], [0.0, 6.6646, 10.1664], [-1.8439, 3.7129, 10.1664], [-1.8439, 9.0073, 6.5], [5.5317, 5.8585, 8.3332], [-1.8439, 9.0073, 10.1664], [1.8439, 9.0073, 6.5], [0.0, 13.2914, 8.3332], [1.8439, 9.0073, 10.1664], [-5.5317, 9.0073, 6.5], [1.8439, 5.8585, 8.3332], [-5.5317, 9.0073, 10.1664], [5.5317, 9.0073, 6.5], [-5.5317, 5.8585, 8.3332], [5.5317, 9.0073, 10.1664], [0.0, 1.5744, 6.5], [-1.8439, 5.8585, 8.3332], [0.0, 1.5744, 10.1664], [-3.6889, 8.1547, 12.0038], [-1.8392, 11.1576, 11.9775], [7.4001, 6.6948, 13.8533], [-3.685, 11.1378, 13.8693], [-1.8211, 11.1664, 15.6279], [0.0362, 8.1966, 11.9942], [1.8571, 11.1431, 11.9956], [-7.3833, 6.6994, 13.854], [0.0075, 11.1466, 13.9095], [-0.1028, 7.9561, 15.8196], [1.8446, 11.2097, 15.5628], [-7.3968, 8.1805, 11.982], [3.6889, 3.7227, 11.9724], [3.6995, 6.683, 13.8406], [1.8332, 3.7072, 13.9004], [-5.5553, 11.1689, 15.6205], [0.0576, 1.6511, 16.7619], [3.6892, 8.2033, 12.0244], [-3.6923, 3.7116, 12.008], [-3.6976, 7.0256, 14.1168], [3.6979, 11.1486, 13.9117], [3.7007, 7.9332, 15.818], [-3.6917, 3.7724, 15.5632], [7.3609, 8.1923, 12.0149], [-0.0184, 3.7177, 11.9734], [-0.0159, 6.698, 13.8399], [-1.8559, 3.7098, 13.9081], [7.3453, 7.9707, 15.8786], [-0.0065, 3.7733, 15.5908], [-7.2185, 8.0046, 15.8885], [5.5352, 5.8698, 12.0171], [-1.7627, 8.9796, 13.7646], [5.5532, 5.8454, 15.5891], [-0.0054, 13.2979, 12.0075], [1.8362, 8.9533, 13.9428], [0.0128, 13.3073, 15.5994], [1.8465, 5.8579, 12.0268], [-5.6178, 8.992, 13.7513], [1.8474, 5.9044, 15.5942], [-5.5173, 5.8901, 12.0389], [5.5397, 8.9527, 13.9371], [-5.5397, 5.8607, 15.5943], [-1.8564, 5.879, 12.036], [0.0056, 1.5373, 13.8415], [-1.8623, 5.8691, 15.5932], [-3.7013, 9.1973, 16.0196]]}}}, {"form": 2, "energy, eV": {"r²SCAN": 0.07, "PBEsol": 0.0, "RPBE": 0.06}, "in r²SCAN": {"parts": [{"part": "Zr adatom", "height over the top": 0.47, "straight beneath": "no atom", "neighbours": {"Si": "2 at 2.63, 1 at 2.67, 1 at 2.80", "Zr": "1 at 3.12, 1 at 3.14"}}], "dumbbell": "Zr and Si share Si's site, 2.80 Å apart.", "other atoms far off any site, with that distance": [["Si", 1.78]], "its vibrations' entropy over form 1's, in k": -0.8, "its share of these defects at 300 °C": 0.09}}, {"form": 3, "energy, eV": {"r²SCAN": 0.12, "PBEsol": 0.03, "RPBE": 0.06}, "in r²SCAN": {"parts": [{"part": "Zr adatom", "height over the top": 0.77, "straight beneath": "no atom", "neighbours": {"Si": "1 at 2.52, 2 at 2.53, 1 at 2.88"}}], "its vibrations' entropy over form 1's, in k": -1.7, "its share of these defects at 300 °C": 0.01}}, {"form": 4, "energy, eV": {"r²SCAN": 0.15, "PBEsol": 0.12, "RPBE": 0.14}, "in r²SCAN": {"parts": [{"part": "Zr on Si's site", "site's depth under the top": 0.0, "moment": 0.23}, {"part": "Si adatom", "height over the top": 0.95, "straight beneath": "Zr, 2.9 down", "neighbours": {"Si": "1 at 2.27, 1 at 2.45", "Zr": "1 at 2.59, 1 at 2.94"}}], "the parts' distances from each other, from an antisite's lattice site": [2.44], "other atoms far off any site, with that distance": [["Zr", 1.12]], "its vibrations' entropy over form 1's, in k": 0.7, "its share of these defects at 300 °C": 0.07}}, {"form": 5, "energy, eV": {"r²SCAN": 0.72, "PBEsol": 0.65, "RPBE": 0.61}, "in r²SCAN": {"parts": [{"part": "Zr adatom", "height over the top": 1.23, "straight beneath": "Zr, 3.2 down", "neighbours": {"Si": "2 at 2.54, 1 at 2.65", "Zr": "1 at 3.16"}}]}}, {"form": 6, "energy, eV": {"r²SCAN": 2.52, "PBEsol": 2.5, "RPBE": 2.32}, "in r²SCAN": {"parts": [{"part": "Zr adatom", "height over the top": 1.8, "straight beneath": "no atom", "neighbours": {"Si": "1 at 2.64, 1 at 2.76", "Zr": "2 at 2.87"}, "moment": 1.52}]}}], "hops, with energies likewise": [{"hop": 1, "from form": 3, "to form": 5, "moves": ["Zr goes 2.19 Å"], "saddle, eV": {"r²SCAN": 1.23, "PBEsol": 1.14, "RPBE": 1.11}, "r²SCAN Vineyard prefactor from form 1, THz": 2.1}, {"hop": 2, "from form": 3, "to form": 6, "moves": ["Zr goes 3.56 Å"], "saddle, eV": {"r²SCAN": 3.18, "PBEsol": 3.25, "RPBE": 3.0}, "r²SCAN Vineyard prefactor from form 1, THz": 10.0}, {"hop": 3, "from form": 6, "to form": 5, "moves": ["Zr goes 3.97 Å"], "saddle, eV": {"r²SCAN": 3.27, "PBEsol": 3.27, "RPBE": 3.05}, "r²SCAN Vineyard prefactor from form 1, THz": 10.0}], "directions": {"along [100]": {"the hops in one period of r²SCAN's route, each in some orientation and sense": [1, 1], "limiting hop": {"r²SCAN": 1, "PBEsol": 1, "RPBE": 1}, "migration barrier, eV": {"r²SCAN": 1.23, "PBEsol": 1.14, "RPBE": 1.11, "spread": "0.12 eV, or 11% of their mean size"}, "form 1 isn't on this route, whose barrier from its own lowest form is, in eV": {"r²SCAN": 1.11, "PBEsol": 1.1, "RPBE": 1.05}, "each method's limiting saddle over the plain Zr adatom on (001), eV": {"r²SCAN": 1.16, "PBEsol": 1.14, "RPBE": 1.05}, "activation energy, with its formation, eV": {"r²SCAN": 3.26, "PBEsol": 3.19, "RPBE": 3.02, "spread": "0.24 eV, or 8% of their mean size"}, "rates": {"r²SCAN unstable mode, i THz": 2.9, "r²SCAN Vineyard prefactor from form 1, in the fixed cell, THz": 2.1, "prefactor in a method with another limiting hop or lowest form, from r²SCAN's vibrations of those, as used, THz": {"PBEsol": 4.4}, "log10 of the passages over one such saddle each way, per second, over the number of defects in the lowest form": {"100 °C": {"r²SCAN": -4.3, "PBEsol": -2.7, "RPBE": -2.7, "spread": 1.6}, "300 °C": {"r²SCAN": 1.5, "PBEsol": 2.7, "RPBE": 2.6, "spread": 1.2}, "400 °C": {"r²SCAN": 3.1, "PBEsol": 4.1, "RPBE": 4.0, "spread": 1.0}}}, "log10 of the defect's own diffusion coefficient at 300 °C, in cm²/s": {"r²SCAN": -14.1, "PBEsol": -13.3, "RPBE": -13.0}, "log10 of δD, in cm³/s": {"100 °C": {"r²SCAN": -53.8, "PBEsol": -52.8, "RPBE": -50.6, "spread": 3.2}, "300 °C": {"r²SCAN": -38.4, "PBEsol": -37.8, "RPBE": -36.3, "spread": 2.1}, "400 °C": {"r²SCAN": -34.2, "PBEsol": -33.6, "RPBE": -32.4, "spread": 1.8}}, "limiting saddle, in r²SCAN": {"moving atoms": [{"element": "Zr", "off the straight line": 0.05, "neighbours": {"Si": "1 at 2.46, 1 at 2.49, 1 at 3.07", "Zr": "1 at 3.11"}, "Bader charge": 1.17}], "structure": {"elements, in order": "Si30Zr15Si30Zr16", "positions": [[7.3756, 6.6646, 6.5], [-3.6878, 11.1458, 6.5], [-3.6878, 8.2012, 8.3332], [-1.8439, 11.1529, 8.3332], [7.3756, 6.6646, 10.1664], [-3.6878, 11.1458, 10.1664], [-7.3756, 6.6646, 6.5], [0.0, 11.1458, 6.5], [0.0, 8.2012, 8.3332], [1.8439, 11.1529, 8.3332], [-7.3756, 6.6646, 10.1664], [0.0, 11.1458, 10.1664], [3.6878, 6.6646, 6.5], [1.8439, 3.7129, 6.5], [-7.3756, 8.2012, 8.3332], [3.6878, 3.72, 8.3332], [3.6878, 6.6646, 10.1664], [1.8439, 3.7129, 10.1664], [-3.6878, 6.6646, 6.5], [3.6878, 11.1458, 6.5], [3.6878, 8.2012, 8.3332], [-3.6878, 3.72, 8.3332], [-3.6878, 6.6646, 10.1664], [3.6878, 11.1458, 10.1664], [0.0, 6.6646, 6.5], [-1.8439, 3.7129, 6.5], [7.3756, 8.2012, 8.3332], [0.0, 3.72, 8.3332], [0.0, 6.6646, 10.1664], [-1.8439, 3.7129, 10.1664], [-1.8439, 9.0073, 6.5], [5.5317, 5.8585, 8.3332], [-1.8439, 9.0073, 10.1664], [1.8439, 9.0073, 6.5], [0.0, 13.2914, 8.3332], [1.8439, 9.0073, 10.1664], [-5.5317, 9.0073, 6.5], [1.8439, 5.8585, 8.3332], [-5.5317, 9.0073, 10.1664], [5.5317, 9.0073, 6.5], [-5.5317, 5.8585, 8.3332], [5.5317, 9.0073, 10.1664], [0.0, 1.5744, 6.5], [-1.8439, 5.8585, 8.3332], [0.0, 1.5744, 10.1664], [-3.6907, 8.1902, 12.0164], [-1.8273, 11.1267, 11.9651], [7.3926, 6.694, 13.7998], [-3.6142, 11.145, 13.7872], [-3.8272, 8.0833, 15.9186], [-1.8837, 11.1563, 15.5386], [-0.0025, 8.195, 12.0209], [1.8482, 11.1304, 11.9879], [-7.3911, 6.5354, 13.7994], [-0.0142, 11.0893, 13.868], [-0.002, 7.9602, 15.8047], [1.8358, 11.1731, 15.5354], [-7.3951, 8.1684, 12.0311], [3.6821, 3.7211, 11.9604], [3.6968, 6.7108, 13.8221], [1.8027, 3.7209, 13.8772], [-7.5349, 7.7159, 15.8043], [3.8087, 3.9661, 15.3357], [3.6927, 8.2191, 12.0089], [-3.6746, 3.7067, 12.0069], [-3.7291, 6.7411, 13.9074], [3.6965, 11.1262, 13.8981], [3.7019, 7.9692, 15.8028], [-3.6921, 3.7771, 15.5705], [7.3829, 8.2229, 12.0087], [-0.006, 3.7048, 11.9861], [-0.0033, 6.6803, 13.8431], [-1.8211, 3.707, 13.9609], [7.407, 7.9428, 15.7977], [0.0991, 3.7727, 15.6622], [5.5364, 5.8706, 11.9952], [-1.8612, 8.9417, 13.9128], [5.5793, 5.9355, 15.5573], [-0.0089, 13.2833, 11.9891], [1.8479, 8.9476, 13.9034], [-0.07, 13.2017, 15.5631], [1.8447, 5.8735, 12.006], [-5.5503, 8.9784, 13.8631], [1.8521, 5.8977, 15.5921], [-5.5219, 5.8595, 12.0012], [5.5486, 8.9593, 13.9165], [-5.5482, 5.8358, 15.6073], [-1.8437, 5.8632, 12.0349], [0.0171, 1.5303, 13.9437], [-1.8627, 5.9139, 15.6126], [2.8849, 2.1808, 16.8092]]}}}, "across [100]": {"the hops in one period of r²SCAN's route, each in some orientation and sense": [3, 1, 2], "limiting hop": {"r²SCAN": 3, "PBEsol": 3, "RPBE": 3}, "migration barrier, eV": {"r²SCAN": 3.27, "PBEsol": 3.27, "RPBE": 3.05, "spread": "0.23 eV, or 7% of their mean size"}, "form 1 isn't on this route, whose barrier from its own lowest form is, in eV": {"r²SCAN": 3.14, "PBEsol": 3.24, "RPBE": 2.99}, "each method's limiting saddle over the plain Zr adatom on (001), eV": {"r²SCAN": 3.2, "PBEsol": 3.27, "RPBE": 2.99}, "activation energy, with its formation, eV": {"r²SCAN": 5.3, "PBEsol": 5.33, "RPBE": 4.96, "spread": "0.37 eV, or 7% of their mean size"}, "rates": {"r²SCAN unstable mode, i THz": 2.3, "r²SCAN Vineyard prefactor from form 1, in the fixed cell, THz": 10.0, "prefactor in a method with another limiting hop or lowest form, from r²SCAN's vibrations of those, as used, THz": {"PBEsol": 22.0}, "log10 of the passages over one such saddle each way, per second, over the number of defects in the lowest form": {"100 °C": {"r²SCAN": -31.1, "PBEsol": -30.9, "RPBE": -28.2, "spread": 2.9}, "300 °C": {"r²SCAN": -15.7, "PBEsol": -15.4, "RPBE": -13.8, "spread": 1.9}, "400 °C": {"r²SCAN": -11.4, "PBEsol": -11.2, "RPBE": -9.8, "spread": 1.6}}}, "log10 of the defect's own diffusion coefficient at 300 °C, in cm²/s": {"r²SCAN": -30.1, "PBEsol": -30.4, "RPBE": -28.3}, "log10 of δD, in cm³/s": {"100 °C": {"r²SCAN": -79.4, "PBEsol": -80.0, "RPBE": -75.0, "spread": 5.0}, "300 °C": {"r²SCAN": -54.5, "PBEsol": -54.9, "RPBE": -51.6, "spread": 3.3}, "400 °C": {"r²SCAN": -47.6, "PBEsol": -48.0, "RPBE": -45.2, "spread": 2.8}}, "limiting saddle, in r²SCAN": {"moving atoms": [{"element": "Zr", "off the straight line": 0.4, "neighbours": {"Si": "1 at 2.50", "Zr": "1 at 2.81, 1 at 3.43"}, "Bader charge": 0.56, "moment": 1.77}], "structure": {"elements, in order": "Si30Zr15Si30Zr16", "positions": [[7.3756, 6.6646, 6.5], [-3.6878, 11.1458, 6.5], [-3.6878, 8.2012, 8.3332], [-1.8439, 11.1529, 8.3332], [7.3756, 6.6646, 10.1664], [-3.6878, 11.1458, 10.1664], [-7.3756, 6.6646, 6.5], [0.0, 11.1458, 6.5], [0.0, 8.2012, 8.3332], [1.8439, 11.1529, 8.3332], [-7.3756, 6.6646, 10.1664], [0.0, 11.1458, 10.1664], [3.6878, 6.6646, 6.5], [1.8439, 3.7129, 6.5], [-7.3756, 8.2012, 8.3332], [3.6878, 3.72, 8.3332], [3.6878, 6.6646, 10.1664], [1.8439, 3.7129, 10.1664], [-3.6878, 6.6646, 6.5], [3.6878, 11.1458, 6.5], [3.6878, 8.2012, 8.3332], [-3.6878, 3.72, 8.3332], [-3.6878, 6.6646, 10.1664], [3.6878, 11.1458, 10.1664], [0.0, 6.6646, 6.5], [-1.8439, 3.7129, 6.5], [7.3756, 8.2012, 8.3332], [0.0, 3.72, 8.3332], [0.0, 6.6646, 10.1664], [-1.8439, 3.7129, 10.1664], [-1.8439, 9.0073, 6.5], [5.5317, 5.8585, 8.3332], [-1.8439, 9.0073, 10.1664], [1.8439, 9.0073, 6.5], [0.0, 13.2914, 8.3332], [1.8439, 9.0073, 10.1664], [-5.5317, 9.0073, 6.5], [1.8439, 5.8585, 8.3332], [-5.5317, 9.0073, 10.1664], [5.5317, 9.0073, 6.5], [-5.5317, 5.8585, 8.3332], [5.5317, 9.0073, 10.1664], [0.0, 1.5744, 6.5], [-1.8439, 5.8585, 8.3332], [0.0, 1.5744, 10.1664], [-3.6854, 8.1997, 12.0282], [-1.8499, 11.1324, 12.0002], [7.365, 6.6638, 13.845], [-3.6826, 11.1379, 13.9187], [-3.686, 7.9235, 15.812], [-1.8454, 11.2163, 15.5627], [-0.0074, 8.2149, 12.0155], [1.841, 11.136, 11.9857], [-7.3758, 6.6623, 13.8366], [-0.0006, 11.1375, 13.9141], [0.054, 7.9286, 15.8426], [1.8456, 11.2071, 15.557], [-7.3704, 8.1977, 12.0213], [3.6885, 3.7007, 11.9972], [3.7045, 6.7024, 13.8477], [1.8468, 3.6567, 13.8685], [-7.381, 7.9385, 15.806], [3.6751, 3.7823, 15.546], [3.6876, 8.2041, 12.0159], [-3.6863, 3.7097, 11.973], [-3.6889, 6.6562, 13.8359], [3.6881, 11.1419, 13.8996], [3.7956, 8.1298, 15.7991], [-3.6864, 3.7498, 15.55], [7.3854, 8.1854, 12.0117], [0.0007, 3.7042, 11.9829], [-0.0219, 6.7004, 13.8291], [-1.8553, 3.6953, 13.8851], [7.3594, 7.9626, 15.8017], [-0.019, 3.7313, 15.5141], [5.5326, 5.8656, 12.0025], [-1.8384, 8.9528, 13.9515], [5.517, 5.8949, 15.6361], [-0.0042, 13.2935, 12.0097], [1.8381, 8.9678, 13.8965], [-0.0029, 13.3188, 15.6013], [1.8438, 5.8661, 12.0069], [-5.525, 8.9373, 13.9275], [1.8162, 5.836, 15.5067], [-5.5314, 5.8656, 12.003], [5.5509, 8.9681, 13.8601], [-5.5314, 5.8718, 15.5993], [-1.8469, 5.8662, 12.0028], [-0.0015, 1.5004, 13.9048], [-1.8399, 5.8695, 15.5929], [3.051, 6.8548, 17.8153]]}}}}, "for reference, copper's adatom on (111), calculated alike": {"migration barrier, eV": {"r²SCAN": 0.05, "PBEsol": 0.05, "RPBE": 0.05}, "activation energy, with its formation, eV": {"r²SCAN": 0.94, "PBEsol": 0.99, "RPBE": 0.75}}, "doubts": ["Some of these results are doubtful; see the notes after them."], "notes_on_the_results": {"doubts": ["The potential's search left paths untried or unsettled that might be lower.", "The search found other magnetic states, lower by up to 0.34 eV in r²SCAN, 0.11 eV in PBEsol and 0.16 eV in RPBE. Their energies are used, but their structures weren't relaxed again. r²SCAN tends to overstate metals' magnetism.", "In r²SCAN the Si adatom on (001) forms for under 0.15 eV, so in equilibrium this face wouldn't stay as it was cut."]}, "run_times": ["r²SCAN relaxation of the crystal, and its stresses in each functional, in the DFT code (6 atoms): 92 s on 16 vCPUs (AMD EPYC).", "r²SCAN relaxation of the clean face in the DFT code (18 atoms): 11 s on 16 vCPUs (AMD EPYC).", "r²SCAN relaxation, 6 runs (90 to 91 atoms): 38 to 177 s each on 16 vCPUs (AMD EPYC, AMD EPYC 9755, Intel Xeon, Intel Xeon 6975P-C).", "r²SCAN single point, with a search for lower electronic states, in the DFT code, 9 runs (90 to 91 atoms): 250 to 1,395 s each on 16 vCPUs (AMD EPYC, AMD EPYC 9755, Intel Xeon, Intel Xeon 6975P-C).", "PBEsol single point, with a search for lower electronic states, in the DFT code, 9 runs (90 to 91 atoms): 120 to 528 s each on 16 vCPUs (AMD EPYC, AMD EPYC 9755, Intel Xeon).", "RPBE single point, with a search for lower electronic states, in the DFT code, 9 runs (90 to 91 atoms): 149 to 618 s each on 16 vCPUs (AMD EPYC, Intel Xeon, Intel Xeon 6975P-C).", "r²SCAN vibrations in the DFT code (90 atoms): 2,357 s on 16 vCPUs (Intel Xeon).", "search for forms and paths on a learned potential (91 atoms): 1,772 s on 16 vCPUs (Intel Xeon).", "r²SCAN single points on proposed structures in the DFT code, 7 runs (91 atoms): 134 to 463 s each on 16 vCPUs (AMD EPYC, AMD EPYC 9R45, Intel Xeon, Intel Xeon 6975P-C).", "r²SCAN climbing-image elastic band in the DFT code, 3 runs (91 atoms): 404 to 1,334 s each on 16 vCPUs (AMD EPYC, Intel Xeon).", "r²SCAN vibrations, for some of the atoms, in the DFT code, 8 runs (91 atoms): 104 to 123 s each on one H100.", "r²SCAN vibrations, for some of the atoms, in the DFT code, 4 runs (91 atoms): 2,327 to 5,502 s each on 16 vCPUs (AMD EPYC, Intel Xeon, Intel Xeon 6975P-C).", "search for forms and paths on a learned potential (91 atoms): 2,635 s on 32 vCPUs (Intel Xeon).", "r²SCAN single points on proposed structures in the DFT code, 2 runs (91 atoms): 19 to 29 s each on one H100.", "r²SCAN relaxation (91 atoms): 11 s on one H100.", "r²SCAN single point, with a search for lower electronic states, in the DFT code (91 atoms): 38 s on one H100.", "PBEsol single point, with a search for lower electronic states, in the DFT code (91 atoms): 23 s on one H100.", "RPBE single point, with a search for lower electronic states, in the DFT code (91 atoms): 30 s on one H100."]}